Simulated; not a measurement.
{"film": "amorphous In–Zn oxide (In:Zn = 2:1)", "defect": "one added H", "method": "Plane-wave PAW DFT in VASP 6.6.1, with the potentials In_d, Ga_d_GW, Zn, O and H, at 450 eV, in a periodic amorphous cell of about 72 metal atoms, made self-consistent at the one k-point (¼, ¼, ¼). Each run begins with a rough one in PBEsol, which in a charged cell gives a BRMIX warning, as it starts from neutral atoms. Every run is a single point at a structure that r²SCAN relaxed in our DFT code, in a cell that a learned potential had quenched. A defect's structure is a minimum from a search about one site. It needn't be the lowest there, nor its charge the stable one. The cell has one defect for about 100 O, and a uniform background cancels any charge. Its O are matched to the perfect film's by the least movement, which also names any vacant site, and a distance from the defect is from the nearest of that site and its H. r²SCAN and LAK are meta-GGAs, and HSE06 is a screened hybrid. A quadrupole coupling, as NMR sees it, is C_Q = eQV_zz/h, where V_zz is the largest principal value in size of the electric field gradient at the nucleus, with the atoms at rest and no spin. η is that tensor's asymmetry, from 0 to 1, and near 1 the sign of C_Q means little. Q is 2.85783 for ²H, −25.58 for ¹⁷O, 772 for ¹¹⁵In, 107 for ⁷¹Ga and 122 for ⁶⁷Zn, in mb (Pyykkö, Mol. Phys. 116, 1328, 2018), the last good to 8%. The cores are frozen, so their polarisation is left out. The atoms described are any H, any hydroxyl's O, the nearest metal to any H on metal and, where electrons are trapped, the nearby metal or pair of metals whose spheres gain most s electrons in r²SCAN. Beside an H, those must also match the metals that hold the electrons in our DFT code. If that leaves no O or no metal, the most changed one is added, which is that within 4 Å whose 1s level the defect moves most, up or down. In, Ga and Zn count as bonded to O within 2.65, 2.35 and 2.5 Å, and to H within 2.45, 2.2 and 2.25, and H to O within 1.3.", "film's_making": "The film is modelled by 8 cubic, periodic and stoichiometric cells of 168 atoms, with no surface and no hydrogen of their own. A learned potential cooled each from a melt, at 30 K/ps from 1,900 to 700 K, at no pressure. Most compositions were cooled more slowly, but those like this one then tend to crystallise. r²SCAN relaxed the cells to zero pressure, though a cube keeps a shear stress of about 1 GPa, and aged them: it put a vacancy (neutral, and +2) or a proton at each O, or a hydride beside each metal atom, relaxed, undid that and relaxed again, and kept any form that was over 0.04 eV lower with no O–O or metal–metal bond. A wider search can still find lower ones. A sputtered or ALD film isn't made so, and its structure may differ.", "known_errors": "Against PySCF's r²SCAN with all electrons in 11 small molecules, the gradients at In, Ga and Zn were on average 10 to 12% too small with the usual potentials, and 2 to 4% with semicore ones, which free the next s and p shells. With either they were about 4% too small at O, and 3% too large at H. In four cells of amorphous InGaZnO₄, semicore potentials raised In's by 10%, Ga's by 9% and Zn's by 4%. No value here is corrected for that. In five defects' cells with the usual potentials, a cutoff of 600 eV or four k-points moved an element's in r²SCAN by under 1% on average. No larger cell was tried, and no second code has repeated a film.", "lab_check": "Against seven measured couplings of Zn, Ga and O in crystalline oxides and hydroxides, r²SCAN's median miss was 20%, which misses our bar of 15%, LAK's 20% and HSE06's 18%. r²SCAN's were 20 to 26% too small at three Ga, 43% at the one Zn, and up to 17% too large at three O. With semicore potentials, which we tried afterwards, its median miss was 18%. We found none at In or H, or in a film.", "series": "Quadrupole couplings: added H atoms in amorphous In–Zn oxide (In:Zn = 2:1)", "cell": {"name": "cell 3, site 156", "atoms_with_no_defect": "In48 Zn24 O96", "side_Å": 13.03, "film's_density_g/cm³": 6.48}, "charge": "+1", "hydrogen_is": "a hydroxyl", "atoms_within_4_Å_of_the_defect_or_described_below,_by_their_numbers_in_this_cell,_xyz_in_Å": "H 168: 0.00 0.00 0.00; O 90: -0.64 -0.34 -0.63; Zn 69: 0.50 -1.26 2.03; Zn 62: 0.07 0.21 -2.45; Zn 71: -2.37 0.69 -0.08; O 156: 2.23 0.07 1.53; O 135: -0.65 0.21 2.62; O 80: -1.41 2.34 0.36; In 17: -0.34 -2.66 -0.62; O 158: 1.94 -0.25 -2.00; O 151: 1.46 -2.41 0.58; O 119: -1.17 -2.35 1.28; Zn 66: -0.56 2.03 2.06; In 31: 2.92 -1.06 -0.22; Zn 61: -0.09 3.01 -0.96; In 44: 2.56 1.98 0.73; O 85: -0.53 2.08 -2.59; O 159: 1.91 2.62 -1.17; O 76: -3.45 -0.33 1.13; O 126: 0.58 -2.68 -2.46; O 120: 1.09 3.05 1.79; O 91: -3.20 0.66 -1.84; Zn 59: -3.08 -2.14 0.49; Zn 64: -2.46 -0.36 2.90; O 78: -2.43 -2.63 -1.34; Zn 49: -2.67 -1.13 -2.63; O 117: -1.15 -0.64 -3.76", "about_this_form": ["The perfect film here is a lower form of the cell, to which the search for this defect led."], "nuclei": [{"nucleus": "²H of atom 168", "is": "a hydroxyl's H", "neighbours_(and_how_many_O_each_metal_has)": "nearest O at 0.967 and 2.71 Å; its O has Zn at 2.02 Å (4 O), Zn at 2.09 Å (4 O), In at 2.33 Å (6 O)", "C_Q_MHz": {"r²SCAN": 0.303, "LAK": 0.304, "HSE06": 0.305}, "η": {"r²SCAN": 0.01, "LAK": 0.01, "HSE06": 0.01}}, {"nucleus": "¹⁷O of atom 90", "is": "a hydroxyl's O", "neighbours_(and_how_many_O_each_metal_has)": "Zn at 2.02 Å (4 O), Zn at 2.09 Å (4 O), In at 2.33 Å (6 O); H at 0.967 Å", "from_the_defect_Å": 0.97, "in_the_perfect_film": "Zn at 1.91 Å (4 O), Zn at 1.94 Å (4 O), In at 2.13 Å (6 O)", "moved_from_there_Å": 0.12, "in_the_perfect_film_in_r²SCAN": {"C_Q_MHz": 2.45, "η": 0.59}, "C_Q_MHz": {"r²SCAN": -7.23, "LAK": -7.6, "HSE06": -7.23}, "η": {"r²SCAN": 0.17, "LAK": 0.15, "HSE06": 0.17}}, {"nucleus": "⁶⁷Zn of atom 71", "is": "the most changed metal within 4 Å", "neighbours": "O at 1.92, 1.94, 1.96 and 2.09 Å; nearest metal Zn at 2.97 Å", "from_the_defect_Å": 2.47, "in_the_perfect_film": "O at 1.94, 1.96, 1.98 and 2.00 Å; nearest metal Zn at 2.92 Å", "moved_from_there_Å": 0.29, "in_the_perfect_film_in_r²SCAN": {"C_Q_MHz": -8.9, "η": 0.44}, "C_Q_MHz": {"r²SCAN": 22.3, "LAK": 22.9, "HSE06": 22.9}, "η": {"r²SCAN": 0.41, "LAK": 0.4, "HSE06": 0.43}}], "other_atoms_within_4_Å": {"columns": "the atom (and its neighbours), its distance from the defect in Å, C_Q in MHz in the perfect film in r²SCAN, the same here in r²SCAN, LAK and HSE06, and η here in r²SCAN", "rows": ["Zn 69 (5 O) 2.44 -19.3 18.9 19.3 19.2 0.74", "Zn 62 (4 O) 2.46 -13.0 -13.8 14.3 -14.3 1.00", "O 156 (In3Zn) 2.71 2.96 2.84 2.62 3.07 0.68", "O 135 (Zn4) 2.71 1.75 1.68 1.61 1.76 0.14", "O 80 (Zn4) 2.75 -1.36 -1.32 -1.29 -1.36 0.28", "In 17 (6 O) 2.75 -185 -270 -271 -285 0.95", "O 158 (In3Zn) 2.80 -2.27 -2.84 -2.78 -2.86 0.91", "O 151 (In3Zn) 2.87 -2.22 -1.85 -1.77 -1.98 0.64", "O 119 (In2Zn2) 2.93 -2.40 -2.18 2.02 -2.40 0.98", "Zn 66 (4 O) 2.95 26.9 26.1 26.5 26.5 0.29", "In 31 (5 O) 3.12 178 192 190 203 0.63", "Zn 61 (4 O) 3.16 26.2 25.6 26.2 26.0 0.20", "In 44 (5 O) 3.31 -132 -135 -135 -144 0.70", "O 85 (InZn3) 3.36 -1.37 -1.41 -1.40 -1.44 0.22", "O 159 (In3Zn) 3.45 2.77 -2.78 -2.69 2.93 0.97", "O 76 (Zn4) 3.65 -1.78 2.08 1.94 2.14 0.54", "O 126 (In4) 3.68 2.49 2.65 2.48 2.81 0.46", "O 120 (In3Zn) 3.70 -3.08 3.03 2.88 -3.23 1.00", "O 91 (In2Zn2) 3.75 1.20 1.59 1.44 1.73 0.37", "Zn 59 (4 O) 3.78 19.0 20.3 20.9 20.9 0.13", "Zn 64 (5 O, was 4 O) 3.82 28.1 20.7 21.1 21.0 0.53", "O 78 (In2Zn2) 3.82 -1.47 1.23 1.19 1.21 0.89", "Zn 49 (4 O) 3.92 8.1 13.4 13.8 13.7 0.53", "O 117 (In2Zn2) 3.98 -1.82 2.15 2.10 2.17 0.46"]}, "run_times": ["r²SCAN ground state, with core levels and field gradients, in VASP, 2 runs (168 to 169 atoms): 503 to 729 s each on 16 vCPUs (AMD EPYC, Intel Xeon).", "LAK ground state, with core levels and field gradients, in VASP (169 atoms): 521 s on 16 vCPUs (Intel Xeon).", "HSE06 ground state, with core levels and field gradients, in VASP (169 atoms): 2,272 s on 16 vCPUs (AMD EPYC)."]}